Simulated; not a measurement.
{"material": "amorphous Si₀.₅Ta₀.₅O₁.₉₃N₀.₂₁ on 4H-SiC", "family": "amorphous insulators on GaN and silicon carbide", "design": {"channel": "4H-SiC", "host": "Ta", "guest": "Si", "share": 0.5, "nitrogen": 0.1}, "what": "one cell of amorphous Si₀.₅Ta₀.₅O₁.₉₃N₀.₂₁", "formula": "Ta17N7O66Si17", "method": "Quenched from the melt with the learned potential PET-MAD, which also gave the vibrations, and relaxed with its cell in r²SCAN (our DFT code). The gap with vibrations is from one snapshot, so its difference from the gap at rest is noisy. A gap is at Γ. It passes over one filled level for every 20 anions, and up to as many empty ones that are spread over fewer than ten atoms. The optical permittivity is from r²SCAN in VASP.", "check_against_measurements": {"summary": "Barriers for holes were compared with 18 photoemission values from three groups, mostly of simple oxides on GaN. A change of insulator within one group's values was 0.63 eV off, against 1.03 eV for predicting no change, but among the metal oxides alone it was hardly better than predicting no change. Barriers for electrons failed the same check (1.6 eV off, no better than no change), and oxynitrides, the interface's own dipole and the other properties are unchecked.", "properties": {"barrier for holes": {"bar": "missed, with an error in a change of 0.63 eV, where 0.5 was allowed and predicting no change gives 1.03", "least_change_taken_as_resolved": "0.65 eV"}}, "failed": {"barrier for electrons": "an error in a change of 1.63 eV, against a bar of 0.50 and 1.60 for predicting no change"}}, "known_limit": "Against 12 measured cases on GaN and SiC, ten of this method's conduction edges were within about 0.8 eV, as often high as low. MgO's was about 3 eV too low, and that of an oxide of Al and Ti 1.5 eV too high. So a change in the barrier for electrons between insulators was no better than predicting none.", "caveats": ["By our own rule, a cell is partly crystallised if its cations' strongest Bragg peak is over half a perfect crystal's. Glassy ones have 0.15 to 0.4 of it, and some lie between.", "The hybrid's gaps of these glasses can miss those of real films by about 2 eV either way. Silica's is 9.9 eV against a measured 8.9 (Afanas'ev and Stesmans, 2000), and MgO's barriers on GaN are 2.3 eV for holes and 0.1 for electrons, against a measured 1.2 and 2.8 (Supardan and colleagues, 2019)."], "quench_ps": 14.4, "partly_crystallised": false, "density_g_cm3": 5.04, "optical_permittivity_zz": 3.293, "gap_ev": {"r2scan": 3.825, "hse06": 4.803, "dielectric_dependent_pbe0": 6.043, "dielectric_dependent_pbe0_with_vibrations": 5.905}, "cations": {"Si": {"anions_around": 4.0, "median_bond_angstrom": 1.627}, "Ta": {"anions_around": 5.059, "median_bond_angstrom": 1.929}}, "largest_force_left_ev_angstrom": 0.047, "structure_from_learned_potential": {"lattice_angstrom": [[11.564, 0.0, 0.0], [0.0, 11.564, 0.0], [0.0, 0.0, 11.564]], "sites_fractional": [["Ta", 0.6461, 0.85, 0.0967], ["Si", 0.863, 0.6717, 0.6757], ["Ta", 0.183, 0.9643, 0.0983], ["O", 0.0979, 0.4614, 0.4397], ["Si", 0.4762, 0.8785, 0.2722], ["O", 0.6204, 0.1107, 0.8166], ["Si", 0.5438, 0.1648, 0.7138], ["O", 0.5886, 0.572, 0.8843], ["O", 0.6479, 0.9631, 0.9768], ["O", 0.052, 0.4578, 0.808], ["O", 0.0411, 0.4011, 0.2263], ["Ta", 0.297, 0.4054, 0.0624], ["O", 0.7774, 0.9324, 0.176], ["O", 0.9586, 0.2637, 0.0583], ["O", 0.6843, 0.4236, 0.6475], ["O", 0.8492, 0.3555, 0.8813], ["O", 0.7485, 0.3535, 0.2116], ["N", 0.658, 0.5744, 0.3384], ["Si", 0.9699, 0.935, 0.4728], ["Ta", 0.9821, 0.1439, 0.6636], ["Si", 0.6562, 0.0992, 0.9502], ["Si", 0.7943, 0.9183, 0.648], ["O", 0.84, 0.9039, 0.5149], ["O", 0.9665, 0.1568, 0.851], ["O", 0.8354, 0.7627, 0.3133], ["O", 0.5629, 0.7056, 0.6813], ["O", 0.3287, 0.6947, 0.8936], ["Si", 0.0145, 0.3875, 0.0906], ["Ta", 0.0385, 0.9904, 0.8798], ["O", 0.193, 0.6564, 0.5132], ["O", 0.002, 0.6645, 0.6502], ["O", 0.7809, 0.1529, 0.976], ["O", 0.1398, 0.4006, 0.0255], ["N", 0.3279, 0.5817, 0.1068], ["O", 0.7699, 0.3198, 0.4604], ["O", 0.9142, 0.5345, 0.345], ["Ta", 0.8146, 0.2456, 0.3211], ["O", 0.9699, 0.9338, 0.3289], ["Ta", 0.3613, 0.3186, 0.3654], ["Ta", 0.5059, 0.8614, 0.6787], ["O", 0.4656, 0.0578, 0.6575], ["O", 0.3446, 0.2491, 0.0445], ["O", 0.1791, 0.8877, 0.8981], ["N", 0.3998, 0.4502, 0.9331], ["Ta", 0.9163, 0.5116, 0.8783], ["Ta", 0.4302, 0.1238, 0.1127], ["O", 0.5682, 0.1663, 0.0374], ["O", 0.2007, 0.2506, 0.3868], ["O", 0.5294, 0.7499, 0.0305], ["O", 0.7644, 0.752, 0.0313], ["Ta", 0.6193, 0.4549, 0.2372], ["O", 0.182, 0.799, 0.1071], ["O", 0.4985, 0.9656, 0.1573], ["O", 0.9194, 0.8858, 0.914], ["O", 0.7286, 0.1245, 0.3182], ["O", 0.4666, 0.263, 0.775], ["O", 0.9572, 0.6686, 0.9324], ["N", 0.3605, 0.7911, 0.277], ["O", 0.5965, 0.8077, 0.2529], ["O", 0.6289, 0.2101, 0.6125], ["Si", 0.8848, 0.8685, 0.2338], ["O", 0.3907, 0.8738, 0.7935], ["O", 0.8618, 0.0254, 0.702], ["Si", 0.1156, 0.7354, 0.6013], ["Ta", 0.1101, 0.1232, 0.3713], ["Ta", 0.7953, 0.6313, 0.3918], ["N", 0.8037, 0.5761, 0.7697], ["O", 0.8292, 0.8009, 0.7149], ["O", 0.3201, 0.0233, 0.0405], ["O", 0.4098, 0.2042, 0.4823], ["O", 0.8519, 0.2514, 0.6506], ["O", 0.515, 0.3704, 0.3259], ["Si", 0.9001, 0.7753, 0.0011], ["Ta", 0.3944, 0.0424, 0.4963], ["Si", 0.207, 0.5159, 0.509], ["O", 0.9288, 0.4869, 0.0459], ["O", 0.0619, 0.8417, 0.5254], ["O", 0.3217, 0.457, 0.4533], ["O", 0.468, 0.4766, 0.7156], ["O", 0.1269, 0.6136, 0.2768], ["N", 0.0669, 0.047, 0.0279], ["O", 0.402, 0.1792, 0.2573], ["O", 0.1983, 0.7714, 0.7088], ["O", 0.0942, 0.0368, 0.7304], ["O", 0.4772, 0.9783, 0.3742], ["Si", 0.4004, 0.3847, 0.8013], ["Si", 0.2704, 0.8039, 0.8264], ["Si", 0.0492, 0.5051, 0.3181], ["Ta", 0.2558, 0.6941, 0.2048], ["O", 0.264, 0.3462, 0.7908], ["O", 0.5525, 0.5185, 0.1099], ["O", 0.793, 0.6473, 0.5534], ["O", 0.9584, 0.8114, 0.1273], ["N", 0.0097, 0.0744, 0.5074], ["O", 0.4151, 0.8696, 0.5539], ["Si", 0.8873, 0.2338, 0.9399], ["Si", 0.7338, 0.3032, 0.5973], ["O", 0.1927, 0.4809, 0.6408], ["O", 0.1723, 0.0346, 0.2457], ["Si", 0.1457, 0.3856, 0.7288], ["O", 0.304, 0.3846, 0.2254], ["Ta", 0.6171, 0.5546, 0.7318], ["Ta", 0.4465, 0.6117, 0.9878], ["O", 0.9731, 0.1938, 0.309], ["O", 0.6548, 0.9272, 0.6508], ["O", 0.0846, 0.2757, 0.6686], ["O", 0.2408, 0.0365, 0.4665]]}, "structure_after_r2scan": {"lattice_angstrom": [[11.363, 0.213, 0.053], [0.213, 11.478, -0.276], [0.053, -0.276, 11.903]], "sites_fractional": [["Ta", 0.6477, 0.8525, 0.0948], ["Si", 0.8626, 0.6733, 0.6782], ["Ta", 0.1862, 0.959, 0.093], ["O", 0.107, 0.4602, 0.4255], ["Si", 0.4736, 0.8844, 0.2629], ["O", 0.618, 0.0967, 0.8176], ["Si", 0.5486, 0.1606, 0.7183], ["O", 0.5918, 0.57, 0.8867], ["O", 0.6559, 0.9651, 0.9813], ["O", 0.048, 0.4542, 0.8031], ["O", 0.025, 0.415, 0.2221], ["Ta", 0.2917, 0.4114, 0.0671], ["O", 0.7753, 0.9296, 0.1821], ["O", 0.9555, 0.2749, 0.0526], ["O", 0.6841, 0.4229, 0.6497], ["O", 0.8439, 0.3607, 0.8794], ["O", 0.7567, 0.3647, 0.2183], ["N", 0.6531, 0.5757, 0.3515], ["Si", 0.9758, 0.927, 0.4742], ["Ta", 0.9882, 0.1348, 0.6644], ["Si", 0.6566, 0.0986, 0.9477], ["Si", 0.797, 0.9179, 0.6478], ["O", 0.8447, 0.8957, 0.5175], ["O", 0.9679, 0.1572, 0.8527], ["O", 0.8264, 0.7606, 0.3108], ["O", 0.5577, 0.7037, 0.6837], ["O", 0.334, 0.6928, 0.8953], ["Si", 0.0024, 0.4024, 0.089], ["Ta", 0.0356, 0.9921, 0.8843], ["O", 0.2022, 0.646, 0.521], ["O", 0.003, 0.6589, 0.6458], ["O", 0.7782, 0.1605, 0.97], ["O", 0.132, 0.4177, 0.0296], ["N", 0.3274, 0.5863, 0.1101], ["O", 0.7626, 0.3086, 0.4659], ["O", 0.912, 0.5444, 0.3656], ["Ta", 0.8121, 0.2496, 0.3217], ["O", 0.9718, 0.9208, 0.334], ["Ta", 0.3644, 0.3134, 0.3548], ["Ta", 0.5028, 0.8626, 0.6753], ["O", 0.4657, 0.0611, 0.6554], ["O", 0.3313, 0.2484, 0.0447], ["O", 0.1794, 0.8851, 0.9015], ["N", 0.4053, 0.4461, 0.9449], ["Ta", 0.9127, 0.5157, 0.8777], ["Ta", 0.4259, 0.1242, 0.1024], ["O", 0.5623, 0.1717, 0.03], ["O", 0.2041, 0.2448, 0.3805], ["O", 0.5292, 0.7553, 0.0254], ["O", 0.7683, 0.75, 0.0258], ["Ta", 0.6197, 0.464, 0.2375], ["O", 0.1733, 0.7926, 0.0956], ["O", 0.503, 0.9712, 0.157], ["O", 0.9206, 0.8887, 0.9259], ["O", 0.7244, 0.1327, 0.2984], ["O", 0.4718, 0.2637, 0.7814], ["O", 0.9698, 0.6688, 0.9295], ["N", 0.3473, 0.8122, 0.2597], ["O", 0.5909, 0.8016, 0.2405], ["O", 0.6388, 0.2026, 0.6245], ["Si", 0.8828, 0.8613, 0.2385], ["O", 0.3867, 0.8733, 0.7901], ["O", 0.8557, 0.0323, 0.698], ["Si", 0.1185, 0.729, 0.6055], ["Ta", 0.1133, 0.1173, 0.3714], ["Ta", 0.7859, 0.6444, 0.4043], ["N", 0.8038, 0.5832, 0.7711], ["O", 0.8401, 0.8085, 0.7194], ["O", 0.3248, 0.0143, 0.0343], ["O", 0.4192, 0.2028, 0.4696], ["O", 0.8633, 0.2556, 0.6488], ["O", 0.5156, 0.3692, 0.3087], ["Si", 0.9062, 0.775, 0.0033], ["Ta", 0.402, 0.0439, 0.4946], ["Si", 0.2101, 0.5048, 0.5075], ["O", 0.9122, 0.4994, 0.0432], ["O", 0.0692, 0.834, 0.5282], ["O", 0.3317, 0.4478, 0.4556], ["O", 0.4637, 0.479, 0.7274], ["O", 0.1177, 0.6248, 0.2795], ["N", 0.071, 0.05, 0.0291], ["O", 0.3972, 0.1752, 0.2475], ["O", 0.1982, 0.7619, 0.7144], ["O", 0.0901, 0.0184, 0.7329], ["O", 0.4847, 0.9753, 0.3723], ["Si", 0.4031, 0.3881, 0.8112], ["Si", 0.2726, 0.7985, 0.8273], ["Si", 0.0456, 0.5147, 0.3191], ["Ta", 0.245, 0.7024, 0.2026], ["O", 0.2653, 0.3574, 0.7956], ["O", 0.5607, 0.5332, 0.1132], ["O", 0.7838, 0.6544, 0.5635], ["O", 0.9579, 0.8039, 0.1307], ["N", 0.014, 0.0675, 0.5082], ["O", 0.4187, 0.8689, 0.5496], ["Si", 0.8844, 0.2414, 0.9377], ["Si", 0.7379, 0.2983, 0.6009], ["O", 0.1838, 0.4604, 0.6288], ["O", 0.1694, 0.0285, 0.242], ["Si", 0.147, 0.3793, 0.7266], ["O", 0.2982, 0.3886, 0.2249], ["Ta", 0.6139, 0.5552, 0.7359], ["Ta", 0.4513, 0.6126, 0.994], ["O", 0.9733, 0.1914, 0.3155], ["O", 0.6551, 0.9202, 0.6467], ["O", 0.0985, 0.2574, 0.6769], ["O", 0.247, 0.0379, 0.4639]]}, "run_times": ["r²SCAN and HSE06 on the channel's crystal in our DFT code (8 atoms): 8 s on 16 vCPUs (Intel Xeon).", "melt, quench and vibrations of the glass with PET-MAD, 6 runs (107 atoms): 2,102 to 2,209 s each on 4 vCPUs (AMD EPYC).", "r²SCAN relaxation of the glass in our DFT code, 6 runs (107 atoms): 176 to 230 s each on 16 vCPUs (AMD EPYC, Intel Xeon).", "levels of the glass in our DFT code, once with HSE06 and twice with dielectric-dependent PBE0, 6 runs (107 atoms): 232 to 495 s each on 16 vCPUs (AMD EPYC, Intel Xeon).", "melt and quench of the insulator on the channel with PET-MAD, 10 runs (280 atoms): 1,139 to 3,876 s each on 16 vCPUs (AMD EPYC).", "r²SCAN relaxation of the stack in our DFT code, 10 runs (376 atoms): 168 to 391 s each on 16 vCPUs (AMD EPYC)."]}